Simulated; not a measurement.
{"series": "B on P's site in different crystals, at a charge of −2, as a scatterer of heat", "what_changes": "the host, in order of its own conductivity", "about": "These values are gathered from the members' own records, and the series may have further members that aren't given here. A pair of members is compared in the methods that have both. The methods disagree on it if two put it in opposite orders, each by more than any stated margin, and it's otherwise too close to tell if one is within that margin. Signs are counted likewise. A percentage is null where the mean size is within the margin. Agreement between methods doesn't show that they're right.", "quantities": [{"quantity": "the thermal resistivity that 1e20 defects per cm³ add at 300 K, in m K/kW", "methods_and_checks": ["Each value is from VASP's force constants in that method, our T-matrix for one defect, and phono3py's Boltzmann equation, with our own sum over the three lowest branches. HSE06 and PBEsol take part of their force constants from r²SCAN, so the three aren't independent. Scattering by free carriers is left out, and for dopants that give them the measured added resistivity is typically four times r²SCAN's. For other impurities r²SCAN's is typically off by a factor of 1.6, either way. Both missed our pass mark of 1.5. Defects nearly always lower the conductivity, so the tally of signs says little here."], "members": [{"member": "InP", "r²SCAN": 9.95, "HSE06": 8.79, "PBEsol": 11.7}, {"member": "GaP", "r²SCAN": 2.54, "HSE06": 2.53, "PBEsol": 3.22}, {"member": "AlP", "r²SCAN": 2.67, "HSE06": 2.71, "PBEsol": 2.68}], "agreement": {"all methods": {"on_each_member's_sign": {"agree": 3, "disagree": 0}, "on_each_pair's_order": {"agree": 2, "disagree": 1}}, "HSE06 against r²SCAN": {"on_each_member's_sign": {"agree": 3, "disagree": 0}, "on_each_pair's_order": {"agree": 3, "disagree": 0}, "mean_difference": -0.377, "mean_absolute_difference_as_percent_of_the_mean_size": 8.0, "mean_absolute_difference_in_changes_between_members_as_percent_of_their_mean_size": 16.2}, "PBEsol against r²SCAN": {"on_each_member's_sign": {"agree": 3, "disagree": 0}, "on_each_pair's_order": {"agree": 2, "disagree": 1}, "mean_difference": 0.813, "mean_absolute_difference_as_percent_of_the_mean_size": 16.1, "mean_absolute_difference_in_changes_between_members_as_percent_of_their_mean_size": 23.5}}}, {"quantity": "the fall in the conductivity, as a mean over directions, at 300 K with 1e20 defects per cm³, in per cent", "methods_and_checks": ["Each value is from VASP's force constants in that method, our T-matrix for one defect, and phono3py's Boltzmann equation, with our own sum over the three lowest branches. HSE06 and PBEsol take part of their force constants from r²SCAN, so the three aren't independent. Scattering by free carriers is left out, and for dopants that give them the measured added resistivity is typically four times r²SCAN's. For other impurities r²SCAN's is typically off by a factor of 1.6, either way. Both missed our pass mark of 1.5. Defects nearly always lower the conductivity, so the tally of signs says little here."], "members": [{"member": "InP", "r²SCAN": 38.7, "HSE06": 38.1, "PBEsol": 37.9}, {"member": "GaP", "r²SCAN": 20.7, "HSE06": 22.2, "PBEsol": 24.0}, {"member": "AlP", "r²SCAN": 22.3, "HSE06": 22.4, "PBEsol": 18.4}], "agreement": {"margin": 1.0, "all methods": {"on_each_member's_sign": {"agree": 3, "disagree": 0}, "on_each_pair's_order": {"agree": 2, "disagree": 1}}, "HSE06 against r²SCAN": {"on_each_member's_sign": {"agree": 3, "disagree": 0}, "on_each_pair's_order": {"agree": 2, "disagree": 0, "too_close_to_tell": 1}, "mean_difference": 0.333, "mean_absolute_difference_as_percent_of_the_mean_size": 2.7, "mean_absolute_difference_in_changes_between_members_as_percent_of_their_mean_size": 11.7}, "PBEsol against r²SCAN": {"on_each_member's_sign": {"agree": 3, "disagree": 0}, "on_each_pair's_order": {"agree": 2, "disagree": 1}, "mean_difference": -0.467, "mean_absolute_difference_as_percent_of_the_mean_size": 9.8, "mean_absolute_difference_in_changes_between_members_as_percent_of_their_mean_size": 40.0}}}, {"quantity": "the guest's mean stiffness against being moved alone, as a change in per cent from that of the atom that it replaces", "methods_and_checks": ["Each value is from VASP's force constants in that method, our T-matrix for one defect, and phono3py's Boltzmann equation, with our own sum over the three lowest branches. HSE06 and PBEsol take part of their force constants from r²SCAN, so the three aren't independent. Scattering by free carriers is left out, and for dopants that give them the measured added resistivity is typically four times r²SCAN's. For other impurities r²SCAN's is typically off by a factor of 1.6, either way. Both missed our pass mark of 1.5."], "members": [{"member": "InP", "r²SCAN": 14.0, "HSE06": 14.0, "PBEsol": 16.0}, {"member": "GaP", "r²SCAN": 15.0, "HSE06": 13.0, "PBEsol": 16.0}, {"member": "AlP", "r²SCAN": 24.0, "HSE06": 24.0, "PBEsol": 27.0}], "agreement": {"margin": 2.0, "all methods": {"on_each_member's_sign": {"agree": 3, "disagree": 0}, "on_each_pair's_order": {"agree": 2, "disagree": 0, "too_close_to_tell": 1}}, "HSE06 against r²SCAN": {"on_each_member's_sign": {"agree": 3, "disagree": 0}, "on_each_pair's_order": {"agree": 2, "disagree": 0, "too_close_to_tell": 1}, "mean_difference": -0.667, "mean_absolute_difference_as_percent_of_the_mean_size": 3.8, "mean_absolute_difference_in_changes_between_members_as_percent_of_their_mean_size": 20.0}, "PBEsol against r²SCAN": {"on_each_member's_sign": {"agree": 3, "disagree": 0}, "on_each_pair's_order": {"agree": 2, "disagree": 0, "too_close_to_tell": 1}, "mean_difference": 2.0, "mean_absolute_difference_as_percent_of_the_mean_size": 11.3, "mean_absolute_difference_in_changes_between_members_as_percent_of_their_mean_size": 20.0}}}]}